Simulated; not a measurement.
{"formula": "CsAgHfBr6", "space_group": "P-31c", "property": "orbital make-up of the electronic states", "method": {"name": "r²SCAN+rVV10, with Löwdin's projections of the states", "program": "our DFT code", "known_error": "In our tests on 61 crystals, our DFT code and VASP agreed within 0.05 eV on a centre and 1 point on a share nine times in ten, but another choice of orbitals often changes a share by 10 to 60% of itself, and typically moves a centre by 0.1 eV, or by 0.3 for an early metal's d and 0.7 for a metal's p."}, "notes": ["Our DFT code projects the states on free atoms' orbitals, made orthogonal by Löwdin's method, and our own script averages over energy, so counts and shares are approximate.", "A shell's centre is the mean energy of the middle 80% of its filled states, over all its element's atoms, and its marks are the means around their 10% and 90% points. Its count includes its share of the bonds, so a formally empty shell has one too.", "Energies are from the valence-band top, and states are counted down to −12 eV, or −17 for Cs 5p, Hf 5d and Br 4p. A shell may have gaps between its marks, so its centre is a mean and needn't be a level. Weight in a distant band can pull a mark far out, and the centre too.", "The shares of the highest filled and the lowest empty state are means over any states that are degenerate with them. Those within 0.3 eV can differ, since a flatter band nearby can outweigh that state.", "The rest of the states lies in shells that aren't named, such as most elements' outer s, or in no orbital, as between the atoms. Most metals' empty p shells aren't projected on, so their neighbours' counts and shares take in part of that weight.", "The empty d shell of Cs isn't projected on, so the other atoms' shares take in part of that weight.", "These states are calculated without spin–orbit coupling, which would split Br 4p, Cs 5p and Hf 5d.", "The remaining notes are on the crystal's structure and ground state.", "r²SCAN+rVV10 puts Cu's and Ag's filled d levels too high, so such a compound's gap is typically 1 to 2 eV too narrow, and can close."], "structure": {"cell": {"a": 7.084, "c": 15.941}, "sites": [["Cs", "2b", 0, 0, 0], ["Ag", "2c", "1/3", "2/3", 0.25], ["Hf", "2d", "2/3", "1/3", 0.25], ["Br", "12i", 0.0255, 0.376, 0.654]], "relaxed_in": "r²SCAN+rVV10", "starting_structure": "a calculated one from the Alexandria database"}, "values": {"filled_shells": {"Cs 5p": {"electrons_per_atom": 6.0, "centre_eV": -7.42, "lower_mark_eV": -7.4, "upper_mark_eV": -7.3}, "Ag 4d": {"electrons_per_atom": 9.9, "centre_eV": -1.79, "lower_mark_eV": -3.2, "upper_mark_eV": -0.2}, "Hf 5d": {"electrons_per_atom": 2.5, "centre_eV": null, "lower_mark_eV": null, "upper_mark_eV": -2.0}, "Br 4p": {"electrons_per_atom": 5.4, "centre_eV": -2.21, "lower_mark_eV": -3.6, "upper_mark_eV": -0.8}}, "shares_within_0.3_eV_of_the_valence_band_top_percent": {"Br 4p": 59, "Ag 4d": 39, "Hf 5d": 1, "the rest": 1}, "shares_within_0.3_eV_of_the_conduction_band_bottom_percent": {"Hf 5d": 74, "Br 4p": 13, "the rest": 12}, "shares_of_the_highest_filled_state_percent": {"Br 4p": 60, "Ag 4d": 38, "Hf 5d": 1, "the rest": 1}, "shares_of_the_lowest_empty_state_percent": {"Hf 5d": 72, "Br 4p": 9, "the rest": 18}}, "ground_state": {"method": "r²SCAN+rVV10", "program": "our DFT code", "energy_above_hull_meV_per_atom": 74, "magnetic_order": "none"}, "notes_on_the_results": {"notes": ["Part of Hf 5d lies far down, among the s bands, which pull its lower mark down to −12.3 eV, and can pull its centre too, which comes out at −3.80 eV, so neither is given as a value.", "The highest energy at which Cs 5p holds most of the states is −7.39 eV, and the next band begins 3.05 eV above that."]}, "run_times": {"this_property": ["Our DFT code, r²SCAN+rVV10 single point with density of states (18 atoms, 48 k-points, 324-point k-mesh for the density of states): 54 s on 16 vCPUs (Intel Xeon)."]}}